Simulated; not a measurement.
{"formula": "Sc4Ag3In2", "space_group": "C2/m", "property": "magnetic ground state among collinear orders", "method": {"name": "r²SCAN", "program": "dft", "known_error": "On metals with no moment on V to Ni or in an f shell in our tests, it told rightly whether a magnet has a net moment or is an antiferromagnet in 4 of 7, gave moments to 7 of 18 that have no magnetic order, and made weak magnets' moments several times too large. Its competing phases and elements may have used any of our builds. Put on one zero, their energies agreed within 0.13 meV per atom in nine of ten, but about one magnetic run in fifty ended in another state."}, "values": {"magnetic_order": "none", "kind_of_order_is_decided_in_this_method": true, "net_moment_μB_per_formula_unit": 0.0}, "structure": {"cell": {"a": 9.643, "b": 4.554, "c": 8.974, "beta": 110.38}, "sites": [["Sc", "4i", 0.0336, 0, 0.3419], ["Sc", "4i", 0.3445, 0, 0.1131], ["Ag", "2a", 0, 0, 0], ["Ag", "4i", 0.3495, 0, 0.4416], ["In", "4i", 0.3047, 0, 0.7552]], "relaxed_in": "r²SCAN", "starting_structure": "a calculated one from the Alexandria database"}, "ground_state": {"method": "r²SCAN", "program": "dft", "energy_above_hull_meV_per_atom": 80}, "notes_on_the_results": {"notes": ["No lower state came from starting with parallel or opposed spins."]}}